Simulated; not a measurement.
{"formula": "Zr2Pd9Ge", "space_group": "P4/mmm", "property": "relaxed structure and formation energy", "method": {"name": "r²SCAN", "program": "dft", "known_error": "On alloys and other crystals with few anions or none in our tests, it missed measured formation enthalpies by 0.05 eV per atom and volumes by 1.5% on average. Its competing phases and elements may have used any of our builds. Put on one zero, their energies agreed within 0.13 meV per atom in nine of ten, but about one magnetic run in fifty ended in another state."}, "notes": ["A learned potential took the relaxation's first steps, and DFT finished it. No distortion of lower symmetry was looked for, except any that an order of spins or orbitals brings, so the crystal may be unstable against one.", "The hull is built from a list of measured and predicted phases of these elements, in the same method. Most of those were relaxed by a learned potential and then loosely by DFT, which in a few left the potential's cell as it was.", "In our tests the cohesive energies of 22 transition metals missed by 0.4 eV per atom on average, and a compound carries its elements' errors in proportion.", "The states at the Fermi level are averaged over about 0.1 eV.", "A label such as Pd1 counts that element's sites, in the structure's order.", "The formation energy is relative to ω-Zr (lower in r²SCAN than its usual form), fcc Pd (ferromagnetic in r²SCAN, unlike the real metal; the moments lower that metal by about 10 meV per Pd atom) and diamond Ge.", "Our list of phases has no other structure of this formula, so none was compared."], "values": {"formation_energy_eV_per_atom": -0.678, "energy_above_hull_meV_per_atom": 34, "cohesive_energy_eV_per_atom": 5.03, "band_gap_eV": 0.0, "states_at_fermi_level_per_eV_per_atom": 0.2, "unenhanced_sommerfeld_coefficient_mJ_per_K2_per_mol_of_atoms": 0.46, "density_g_per_cm3": 10.76, "volume_Å3_per_atom": 15.59, "magnetic_order": "none", "dimensions_of_bonding": 3, "is_polar": false, "nearest_neighbours_Å": {"Pd–Ge": 2.77, "Pd–Pd": 2.77, "Zr–Pd": 2.81}, "neighbours": {"Zr": "12 Pd (8 at 2.81 and 4 at 2.83 Å) [cuboctahedron]", "Pd1": "8 Pd at 2.77 Å and 4 Ge at 2.81 Å [cuboctahedron]", "Pd2": "8 Pd (4 at 2.81 and 4 at 2.82 Å) and 4 Zr at 2.83 Å [cuboctahedron]", "Pd3": "4 Zr at 2.81 Å and 8 Pd (4 at 2.81 and 4 at 2.82 Å) [cuboctahedron]", "Pd4": "8 Pd (2 at 2.77 and 6 at 2.81 Å), 2 Ge at 2.77 Å and 2 Zr at 2.81 Å [cuboctahedron]", "Ge": "12 Pd (8 at 2.77 and 4 at 2.81 Å) [cuboctahedron]"}, "shortest_distances_of_other_pairs_Å": {"Zr–Ge": 3.91, "Zr–Zr": 3.97, "Ge–Ge": 3.97}, "lowest_mixture_of_other_formulas": [{"formula": "ZrPd5Ge", "space_group": "P4/mmm", "share_of_atoms": 0.583, "formation_energy_eV_per_atom": -0.714, "structure_is_from": "Alexandria"}, {"formula": "ZrPd5", "space_group": "Cmmm", "share_of_atoms": 0.25, "formation_energy_eV_per_atom": -0.617, "structure_is_by_analogy": true}, {"formula": "ZrPd3", "space_group": "P6_3/mmc", "share_of_atoms": 0.167, "formation_energy_eV_per_atom": -0.847, "structure_is_from": "the Materials Project"}], "energy_above_that_mixture_meV_per_atom": 34}, "structure": {"cell": {"a": 3.973, "c": 11.852}, "sites": [["Zr", "2g", 0, 0, 0.3299], ["Pd", "1c", 0.5, 0.5, 0], ["Pd", "2e", 0, 0.5, 0.5], ["Pd", "2h", 0.5, 0.5, 0.3306], ["Pd", "4i", 0, 0.5, 0.1627], ["Ge", "1a", 0, 0, 0]], "relaxed_in": "r²SCAN", "before_relaxation": {"source": "a guess, made by putting other elements into a known structure and scaling its cell", "space_group": "P4/mmm", "cell": {"a": 4.004, "c": 12.003}, "sites": [["Zr", "2g", 0, 0, 0.3318], ["Pd", "1c", 0.5, 0.5, 0], ["Pd", "2e", 0, 0.5, 0.5], ["Pd", "2h", 0.5, 0.5, 0.3324], ["Pd", "4i", 0, 0.5, 0.1666], ["Ge", "1a", 0, 0, 0]]}}, "notes_on_the_results": {"notes": ["No lower state came from starting with parallel spins."]}, "run_times": {"relaxation_and_ground_state": ["The learned potential PET-MAD, first guess at the structure, which DFT may not use (12 atoms): 12 s on 4 vCPUs (AMD EPYC).", "r²SCAN single point, 5 runs (12 atoms): from 16 s (243 k-points, light settings) to 37 s (486 k-points) on 4 vCPUs (Intel Xeon), summing to 2.2 min.", "r²SCAN relaxation (12 atoms, 196 k-points, 6 steps): 9 s on 16 vCPUs (AMD EPYC).", "r²SCAN single point with band energies (12 atoms, 256 k-points, bands at 126 k-points): 11 s on 16 vCPUs (AMD EPYC).", "Together these used 15 vCPU-minutes."]}}